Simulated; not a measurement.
{"formula": "C28H28P6", "space_group": "P-1", "property": "electric field gradients and quadrupole couplings", "method": {"name": "r²SCAN+rVV10", "program": "dft", "known_error": "In our tests on 74 crystals, 83 quadrupole couplings of various elements lay typically 10% from the measured ones, and within 25% four times in five, though small ones can be far off."}, "notes": ["The gradients are for atoms at rest. Vzz is the tensor's principal value of largest size. A coupling is the size of eQVzz/h, for the isotope's tabulated quadrupole moment Q (Stone, IAEA, INDC(NDS)-0833, 2021). A site's number counts its element's sites in the structure's order.", "Our tests had no ²H. Where water or a CH₃, NH₃ or NH₄ group turns, a measured coupling is an average, and can be far smaller.", "The remaining notes are on the crystal's structure and ground state.", "In a crystal of molecules, the gap in r²SCAN+rVV10 was typically 35 to 45% narrower than by G₀W₀ in our tests."], "caution": "Some of these results are doubtful; see the notes after them.", "structure": {"cell": {"a": 7.84, "b": 9.343, "c": 9.648, "alpha": 97.13, "beta": 102.44, "gamma": 105.36}, "sites": [["C", "2i", 0.0101, 0.2458, 0.3705], ["C", "2i", 0.0393, 0.7209, 0.2499], ["C", "2i", 0.0526, 0.432, 0.8097], ["C", "2i", 0.0639, 0.1785, 0.7402], ["C", "2i", 0.0545, 0.8495, 0.926], ["C", "2i", 0.1239, 0.1989, 0.1612], ["C", "2i", 0.1553, 0.2459, 0.3095], ["C", "2i", 0.1697, 0.8012, 0.7166], ["C", "2i", 0.2001, 0.8496, 0.8654], ["C", "2i", 0.2428, 0.4825, 0.8559], ["C", "2i", 0.2539, 0.2297, 0.7869], ["C", "2i", 0.2926, 0.622, 0.5152], ["C", "2i", 0.3441, 0.3819, 0.8443], ["C", "2i", 0.3597, 0.6427, 0.3801], ["H", "2i", 0.0041, 0.9406, 0.3051], ["H", "2i", 0.0227, 0.487, 0.179], ["H", "2i", 0.0374, 0.2805, 0.4867], ["H", "2i", 0.0807, 0.8877, 0.0411], ["H", "2i", 0.1433, 0.5785, 0.4868], ["H", "2i", 0.2378, 0.198, 0.1145], ["H", "2i", 0.294, 0.2807, 0.3781], ["H", "2i", 0.3116, 0.6015, 0.9007], ["H", "2i", 0.3122, 0.5364, 0.3012], ["H", "2i", 0.3316, 0.1503, 0.7777], ["H", "2i", 0.3389, 0.8867, 0.9346], ["H", "2i", 0.3453, 0.5397, 0.5686], ["H", "2i", 0.4923, 0.4219, 0.8799], ["H", "2i", 0.5095, 0.6787, 0.4047], ["P", "2i", 0.2897, 0.7913, 0.2923], ["P", "2i", 0.35, 0.9591, 0.4926], ["P", "2i", 0.3719, 0.8035, 0.6494]], "relaxed_in": "r²SCAN+rVV10", "starting_structure": "a measured one from the Crystallography Open Database"}, "values": {"sites": {"C1": {"Vzz_1e21_V_per_m2": 2.94, "asymmetry": 0.07}, "C2": {"Vzz_1e21_V_per_m2": 2.48, "asymmetry": 0.5}, "C3": {"Vzz_1e21_V_per_m2": 2.76, "asymmetry": 0.1}, "C4": {"Vzz_1e21_V_per_m2": 2.88, "asymmetry": 0.14}, "C5": {"Vzz_1e21_V_per_m2": 3.25, "asymmetry": 0.02}, "C6": {"Vzz_1e21_V_per_m2": 3.22, "asymmetry": 0.09}, "C7": {"Vzz_1e21_V_per_m2": 2.98, "asymmetry": 0.17}, "C8": {"Vzz_1e21_V_per_m2": 2.41, "asymmetry": 0.55}, "C9": {"Vzz_1e21_V_per_m2": 2.99, "asymmetry": 0.17}, "C10": {"Vzz_1e21_V_per_m2": 3.05, "asymmetry": 0.13}, "C11": {"Vzz_1e21_V_per_m2": 3.15, "asymmetry": 0.1}, "C12": {"Vzz_1e21_V_per_m2": 0.99, "asymmetry": 0.81}, "C13": {"Vzz_1e21_V_per_m2": 2.96, "asymmetry": 0.15}, "C14": {"Vzz_1e21_V_per_m2": 1.02, "asymmetry": 0.4}, "H1": {"Vzz_1e21_V_per_m2": 2.81, "asymmetry": 0.07, "Vzz_axis": "towards a neighbouring C", "isotope": "2H", "quadrupole_coupling_size_MHz": 0.194, "highest_NQR_line_MHz": 0.149}, "H2": {"Vzz_1e21_V_per_m2": 2.84, "asymmetry": 0.08, "Vzz_axis": "towards a neighbouring C", "isotope": "2H", "quadrupole_coupling_size_MHz": 0.197, "highest_NQR_line_MHz": 0.151}, "H3": {"Vzz_1e21_V_per_m2": 2.83, "asymmetry": 0.07, "Vzz_axis": "towards a neighbouring C", "isotope": "2H", "quadrupole_coupling_size_MHz": 0.195, "highest_NQR_line_MHz": 0.15}, "H4": {"Vzz_1e21_V_per_m2": 2.9, "asymmetry": 0.05, "Vzz_axis": "towards a neighbouring C", "isotope": "2H", "quadrupole_coupling_size_MHz": 0.201, "highest_NQR_line_MHz": 0.153}, "H5": {"Vzz_1e21_V_per_m2": 2.77, "asymmetry": 0.02, "Vzz_axis": "towards a neighbouring C", "isotope": "2H", "quadrupole_coupling_size_MHz": 0.191, "highest_NQR_line_MHz": 0.144}, "H6": {"Vzz_1e21_V_per_m2": 2.86, "asymmetry": 0.05, "Vzz_axis": "towards a neighbouring C", "isotope": "2H", "quadrupole_coupling_size_MHz": 0.197, "highest_NQR_line_MHz": 0.151}, "H7": {"Vzz_1e21_V_per_m2": 2.92, "asymmetry": 0.05, "Vzz_axis": "towards a neighbouring C", "isotope": "2H", "quadrupole_coupling_size_MHz": 0.202, "highest_NQR_line_MHz": 0.154}, "H8": {"Vzz_1e21_V_per_m2": 2.88, "asymmetry": 0.05, "Vzz_axis": "towards a neighbouring C", "isotope": "2H", "quadrupole_coupling_size_MHz": 0.199, "highest_NQR_line_MHz": 0.152}, "H9": {"Vzz_1e21_V_per_m2": 2.73, "asymmetry": 0.02, "Vzz_axis": "towards a neighbouring C", "isotope": "2H", "quadrupole_coupling_size_MHz": 0.189, "highest_NQR_line_MHz": 0.143}, "H10": {"Vzz_1e21_V_per_m2": 2.86, "asymmetry": 0.05, "Vzz_axis": "towards a neighbouring C", "isotope": "2H", "quadrupole_coupling_size_MHz": 0.198, "highest_NQR_line_MHz": 0.151}, "H11": {"Vzz_1e21_V_per_m2": 2.85, "asymmetry": 0.06, "Vzz_axis": "towards a neighbouring C", "isotope": "2H", "quadrupole_coupling_size_MHz": 0.197, "highest_NQR_line_MHz": 0.15}, "H12": {"Vzz_1e21_V_per_m2": 2.73, "asymmetry": 0.01, "Vzz_axis": "towards a neighbouring C", "isotope": "2H", "quadrupole_coupling_size_MHz": 0.189, "highest_NQR_line_MHz": 0.142}, "H13": {"Vzz_1e21_V_per_m2": 2.89, "asymmetry": 0.05, "Vzz_axis": "towards a neighbouring C", "isotope": "2H", "quadrupole_coupling_size_MHz": 0.199, "highest_NQR_line_MHz": 0.152}, "H14": {"Vzz_1e21_V_per_m2": 2.72, "asymmetry": 0.03, "Vzz_axis": "towards a neighbouring C", "isotope": "2H", "quadrupole_coupling_size_MHz": 0.188, "highest_NQR_line_MHz": 0.143}, "P1": {"Vzz_1e21_V_per_m2": -11.3, "asymmetry": 0.15}, "P2": {"Vzz_1e21_V_per_m2": -9.14, "asymmetry": 0.1}, "P3": {"Vzz_1e21_V_per_m2": -11.8, "asymmetry": 0.18}}}, "ground_state": {"method": "r²SCAN+rVV10", "program": "dft", "energy_above_hull_meV_per_atom": 142, "magnetic_order": "none"}, "notes_on_the_results": {"notes": ["Where the asymmetry is near 1, Vzz's sign and axis say little."]}, "run_times": {"this_property": ["r²SCAN+rVV10 single point with electric field gradients (62 atoms, 60 k-points): 21 s on 16 vCPUs (AMD EPYC)."]}}